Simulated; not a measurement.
{"formula": "La5Mg4Zn4", "space_group": "I4/m", "property": "relaxed structure and formation energy", "method": {"name": "r²SCAN", "program": "dft", "known_error": "On alloys and other crystals with few anions or none in our tests, it missed measured formation enthalpies by 0.05 eV per atom and volumes by 1.5% on average. Its competing phases and elements may have used any of our builds. Put on one zero, their energies agreed within 0.13 meV per atom in nine of ten, but about one magnetic run in fifty ended in another state."}, "notes": ["A learned potential took the relaxation's first steps, and DFT finished it. No distortion of lower symmetry was looked for, except any that an order of spins or orbitals brings, so the crystal may be unstable against one.", "The hull is built from a list of measured and predicted phases of these elements, in the same method. Most of those were relaxed by a learned potential and then loosely by DFT, which in a few left the potential's cell as it was.", "The states at the Fermi level are averaged over about 0.1 eV.", "A label such as La1 counts that element's sites, in the structure's order.", "The formation energy is relative to double hcp La, hcp Mg and hcp Zn.", "Our list of phases has no other structure of this formula, so none was compared."], "values": {"formation_energy_eV_per_atom": -0.228, "energy_above_hull_meV_per_atom": 40, "cohesive_energy_eV_per_atom": 2.72, "band_gap_eV": 0.0, "states_at_fermi_level_per_eV_per_atom": 0.78, "unenhanced_sommerfeld_coefficient_mJ_per_K2_per_mol_of_atoms": 1.83, "density_g_per_cm3": 5.1, "volume_Å3_per_atom": 26.37, "magnetic_order": "none", "dimensions_of_bonding": 3, "is_polar": false, "nearest_neighbours_Å": {"Mg–Zn": 2.77, "La–Zn": 3.12}, "neighbours": {"La1": "4 Zn at 3.19 Å and 8 La at 3.84 Å [distorted cuboctahedron]", "La2": "5 Zn (1 at 3.12, 2 at 3.33 and 2 at 3.36 Å), 4 Mg (1 at 3.41, 2 at 3.52 and 1 at 3.54 Å) and 4 La (2 at 3.72 and 2 at 3.84 Å)", "Mg": "3 Zn (1 at 2.77 and 2 at 2.89 Å), 5 Mg (1 at 3.08 and 4 at 3.20 Å) and 4 La (1 at 3.41, 2 at 3.52 and 1 at 3.54 Å)", "Zn": "3 Mg (1 at 2.77 and 2 at 2.89 Å) and 6 La at 3.12 to 3.36 Å"}, "lowest_mixture_of_other_formulas": [{"formula": "LaMgZn", "space_group": "P-62m", "share_of_atoms": 0.692, "formation_energy_eV_per_atom": -0.284, "structure_is_by_analogy": true}, {"formula": "La2MgZn", "space_group": "P4/mmm", "share_of_atoms": 0.308, "formation_energy_eV_per_atom": -0.231, "structure_is_from": "Alexandria"}], "energy_above_that_mixture_meV_per_atom": 40}, "structure": {"cell": {"a": 12.092, "c": 4.688}, "sites": [["La", "2a", 0, 0, 0], ["La", "8h", 0.2893, 0.3628, 0], ["Mg", "8h", 0.1033, 0.5744, 0], ["Zn", "8h", 0.0531, 0.2585, 0]], "relaxed_in": "r²SCAN", "before_relaxation": {"source": "a calculated one from the Alexandria database", "space_group": "I4/m", "cell": {"a": 12.12, "c": 4.694}, "sites": [["La", "2a", 0, 0, 0], ["La", "8h", 0.2918, 0.3649, 0], ["Mg", "8h", 0.1038, 0.5759, 0], ["Zn", "8h", 0.0547, 0.2567, 0]]}}, "notes_on_the_results": {"notes": ["No lower state came from starting with parallel or opposed spins."]}, "run_times": {"relaxation_and_ground_state": ["The learned potential PET-MAD, first guess at the structure, which DFT may not use (13 atoms): 12 s on 4 vCPUs (AMD EPYC).", "r²SCAN single point, 6 runs (13 atoms): from 14 s (96 k-points, light settings) to 36 s (96 k-points, spin-polarised, light settings) on 4 vCPUs (AMD EPYC), summing to 3.1 min.", "r²SCAN single point, 5 runs: from 11 s (13 atoms, 324 k-points) to 42 s (26 atoms, 48 k-points, spin-polarised, light settings) on 16 vCPUs (AMD EPYC), summing to 2.2 min.", "r²SCAN relaxation (13 atoms, 135 k-points, 5 steps): 13 s on 16 vCPUs (AMD EPYC).", "r²SCAN single point with band energies (13 atoms, 160 k-points, bands at 101 k-points): 19 s on 16 vCPUs (Intel Xeon).", "Together these used 58 vCPU-minutes."]}}